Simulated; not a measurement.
{"film": "amorphous In–Ga–Zn oxide (In:Ga:Zn = 2:1:1)", "defect": "one added H", "method": "Plane-wave PAW DFT in VASP 6.6.1, with the potentials In_d, Ga_d_GW, Zn, O and H, at 450 eV, in a periodic amorphous cell of about 72 metal atoms, made self-consistent at the one k-point (¼, ¼, ¼). Each run begins with a rough one in PBEsol, which in a charged cell gives a BRMIX warning, as it starts from neutral atoms. Every run is a single point at a structure that r²SCAN relaxed in our DFT code, in a cell that a learned potential had quenched. A defect's structure is a minimum from a search about one site. It needn't be the lowest there, nor its charge the stable one. The cell has one defect for about 100 O, and a uniform background cancels any charge. Its O are matched to the perfect film's by the least movement, which also names any vacant site, and a distance from the defect is from the nearest of that site and its H. r²SCAN and LAK are meta-GGAs, and HSE06 is a screened hybrid. A quadrupole coupling, as NMR sees it, is C_Q = eQV_zz/h, where V_zz is the largest principal value in size of the electric field gradient at the nucleus, with the atoms at rest and no spin. η is that tensor's asymmetry, from 0 to 1, and near 1 the sign of C_Q means little. Q is 2.85783 for ²H, −25.58 for ¹⁷O, 772 for ¹¹⁵In, 107 for ⁷¹Ga and 122 for ⁶⁷Zn, in mb (Pyykkö, Mol. Phys. 116, 1328, 2018), the last good to 8%. The cores are frozen, so their polarisation is left out. The atoms described are any H, any hydroxyl's O, the nearest metal to any H on metal and, where electrons are trapped, the nearby metal or pair of metals whose spheres gain most s electrons in r²SCAN. Beside an H, those must also match the metals that hold the electrons in our DFT code. If that leaves no O or no metal, the most changed one is added, which is that within 4 Å whose 1s level the defect moves most, up or down. In, Ga and Zn count as bonded to O within 2.65, 2.35 and 2.5 Å, and to H within 2.45, 2.2 and 2.25, and H to O within 1.3.", "film's_making": "The film is modelled by 8 cubic, periodic and stoichiometric cells of 171 atoms, with no surface and no hydrogen of their own. A learned potential cooled each from a melt, at 10 K/ps from 1,900 to 700 K, at no pressure. r²SCAN relaxed the cells to zero pressure, though a cube keeps a shear stress of about 1 GPa, and aged them: it put a vacancy (neutral, and +2) or a proton at each O, or a hydride beside each metal atom, relaxed, undid that and relaxed again, and kept any form that was over 0.04 eV lower with no O–O or metal–metal bond. A wider search can still find lower ones. A sputtered or ALD film isn't made so, and its structure may differ.", "known_errors": "Against PySCF's r²SCAN with all electrons in 11 small molecules, the gradients at In, Ga and Zn were on average 10 to 12% too small with the usual potentials, and 2 to 4% with semicore ones, which free the next s and p shells. With either they were about 4% too small at O, and 3% too large at H. In four cells of amorphous InGaZnO₄, semicore potentials raised In's by 10%, Ga's by 9% and Zn's by 4%. No value here is corrected for that. In five defects' cells with the usual potentials, a cutoff of 600 eV or four k-points moved an element's in r²SCAN by under 1% on average. No larger cell was tried, and no second code has repeated a film.", "lab_check": "Against seven measured couplings of Zn, Ga and O in crystalline oxides and hydroxides, r²SCAN's median miss was 20%, which misses our bar of 15%, LAK's 20% and HSE06's 18%. r²SCAN's were 20 to 26% too small at three Ga, 43% at the one Zn, and up to 17% too large at three O. With semicore potentials, which we tried afterwards, its median miss was 18%. We found none at In or H, or in a film.", "series": "Quadrupole couplings: added H atoms in amorphous In–Ga–Zn oxide (In:Ga:Zn = 2:1:1)", "cell": {"name": "cell 4, site 132", "atoms_with_no_defect": "In36 Ga18 Zn18 O99", "side_Å": 13.0, "film's_density_g/cm³": 6.1}, "charge": "+1", "hydrogen_is": "a hydroxyl", "atoms_within_4_Å_of_the_defect_or_described_below,_by_their_numbers_in_this_cell,_xyz_in_Å": "H 171: 0.00 0.00 0.00; O 119: 0.90 -0.41 -0.20; O 164: -1.08 0.69 0.92; Ga 51: 0.64 -2.26 -0.02; In 2: 0.68 1.24 1.99; Ga 37: 2.15 0.81 -1.03; O 137: -0.77 -2.29 1.11; O 158: 1.46 2.28 0.30; O 116: 0.72 1.60 -2.14; Ga 38: -2.52 1.23 -0.12; O 169: -2.43 -0.16 -1.41; In 35: -1.76 -0.81 2.23; In 10: -0.07 3.16 -1.14; O 150: 0.48 -2.81 -1.79; O 160: 2.40 0.20 2.39; O 143: -0.15 -0.12 3.50; Ga 52: 0.59 0.36 -3.45; O 112: 2.19 -0.34 -2.74; O 132: -1.86 3.00 -0.15; Zn 70: -1.25 -2.16 -2.64; O 139: 3.68 -0.28 -0.36; O 73: 2.24 -2.97 0.60; Ga 53: -3.37 -1.81 -0.47; O 97: -3.58 -1.02 1.17", "nuclei": [{"nucleus": "²H of atom 171", "is": "a hydroxyl's H", "neighbours_(and_how_many_O_each_metal_has)": "nearest O at 1.007 and 1.58 Å; its O has Ga at 1.87 Å (4 O), Ga at 1.94 Å (6 O)", "C_Q_MHz": {"r²SCAN": 0.171, "LAK": 0.167, "HSE06": 0.172}, "η": {"r²SCAN": 0.13, "LAK": 0.13, "HSE06": 0.13}}, {"nucleus": "¹⁷O of atom 119", "is": "a hydroxyl's O", "neighbours_(and_how_many_O_each_metal_has)": "Ga at 1.87 Å (4 O), Ga at 1.94 Å (6 O); H at 1.007 Å", "from_the_defect_Å": 1.01, "in_the_perfect_film": "Ga at 1.82 Å (4 O), Ga at 1.87 Å (6 O), In at 2.20 Å (6 O)", "moved_from_there_Å": 0.23, "in_the_perfect_film_in_r²SCAN": {"C_Q_MHz": 4.61, "η": 0.95}, "C_Q_MHz": {"r²SCAN": 5.95, "LAK": 5.83, "HSE06": 6.11}, "η": {"r²SCAN": 0.39, "LAK": 0.5, "HSE06": 0.36}}, {"nucleus": "¹¹⁵In of atom 2", "is": "the most changed metal within 4 Å", "neighbours": "O at 2.05, 2.06, 2.13, 2.14 and 2.20 Å; nearest metal In at 3.20 Å", "from_the_defect_Å": 2.44, "in_the_perfect_film": "O at 2.04, 2.08, 2.12, 2.14, 2.20 and 2.34 Å; nearest metal Ga at 3.12 Å", "moved_from_there_Å": 0.36, "in_the_perfect_film_in_r²SCAN": {"C_Q_MHz": 156, "η": 0.94}, "C_Q_MHz": {"r²SCAN": 118, "LAK": 117, "HSE06": 122}, "η": {"r²SCAN": 0.89, "LAK": 0.9, "HSE06": 0.89}}], "other_atoms_within_4_Å": {"columns": "the atom (and its neighbours), its distance from the defect in Å, C_Q in MHz in the perfect film in r²SCAN, the same here in r²SCAN, LAK and HSE06, and η here in r²SCAN", "rows": ["O 164 (In2Ga) 1.58 3.66 -3.78 -3.57 -3.97 0.84", "Ga 51 (4 O) 2.35 8.5 -14.9 -15.1 -15.7 0.60", "Ga 37 (6 O) 2.52 -15.9 12.3 12.4 12.6 0.40", "O 137 (InGaZn) 2.66 -4.50 -4.56 -4.35 -4.77 0.73", "O 158 (In3Ga) 2.73 2.87 -1.81 -1.59 -1.97 0.60", "O 116 (InGa2) 2.77 4.64 4.75 4.33 5.03 0.74", "Ga 38 (4 O) 2.81 9.6 19.9 20.1 20.4 0.48", "O 169 (Ga3, was Ga2Zn) 2.82 4.68 4.92 4.63 5.08 0.12", "In 35 (6 O) 2.96 -153 -84 -84 -88 0.54", "In 10 (5 O) 3.36 186 221 219 234 0.88", "O 150 (GaZn3) 3.37 -2.99 -2.77 -2.69 -2.87 0.33", "O 160 (In3) 3.39 4.81 5.43 4.95 5.75 0.43", "O 143 (In2Ga, was In3Ga) 3.51 -3.40 -3.60 -3.39 -3.76 0.70", "Ga 52 (4 O) 3.52 -19.1 -20.2 -20.3 -21.0 0.53", "O 112 (Ga2Zn2) 3.52 -2.77 -2.94 -2.83 -2.98 0.97", "O 132 (InGaZn2) 3.53 3.69 3.17 3.01 3.31 0.36", "Zn 70 (4 O) 3.63 31.4 -35.1 -35.3 -36.7 0.63", "O 139 (InGa3) 3.71 2.10 2.28 2.13 2.41 0.74", "O 73 (Ga2Zn, was InGa2Zn) 3.77 -2.76 2.97 -2.87 3.09 0.98", "Ga 53 (5 O, was 4 O) 3.85 -30.1 -28.2 -28.5 -29.4 0.53", "O 97 (In2Ga, was In2GaZn) 3.91 4.52 5.27 5.09 5.44 0.42"]}, "run_times": ["r²SCAN ground state, with core levels and field gradients, in VASP, 2 runs (171 to 172 atoms): 772 to 1,294 s each on 16 vCPUs (AMD EPYC, Intel Xeon).", "LAK ground state, with core levels and field gradients, in VASP (172 atoms): 1,128 s on 16 vCPUs (AMD EPYC).", "HSE06 ground state, with core levels and field gradients, in VASP (172 atoms): 3,526 s on 16 vCPUs (AMD EPYC)."]}